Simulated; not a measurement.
{"formula": "Nb2Mn3Ir", "space_group": "P6_3/mmc", "property": "relaxed structure and formation energy", "method": {"name": "r²SCAN", "program": "dft", "known_error": "On magnetic metals in our tests, it missed measured formation enthalpies by 0.08 eV per atom and volumes by 2% on average. Its competing phases and elements may have used any of our builds. Put on one zero, their energies agreed within 0.13 meV per atom in nine of ten, but about one magnetic run in fifty ended in another state."}, "notes": ["A learned potential took the relaxation's first steps, and DFT finished it. No distortion of lower symmetry was looked for, except any that an order of spins or orbitals brings, so the crystal may be unstable against one.", "The values with spin–orbit coupling rest on a further run, with no atom moved and the spins started along c. All the others leave it out.", "The hull is built from a list of measured and predicted phases of these elements, in the same method. Most of those were relaxed by a learned potential and then loosely by DFT, which in a few left the potential's cell as it was.", "In our tests the cohesive energies of 22 transition metals missed by 0.4 eV per atom on average, and a compound carries its elements' errors in proportion.", "The states at the Fermi level are averaged over about 0.1 eV.", "The formation energy is relative to bcc Nb, antiferromagnetic δ-Mn (lower in r²SCAN than its usual form) and fcc Ir.", "Our list of phases has no other structure of this formula, so none was compared.", "r²SCAN can give a metal moments that are too large, or that the real one lacks, and can choose the wrong order.", "r²SCAN's large moments on Mn made several metals' volumes over 5% too large in our tests."], "caution": "Some of these results are doubtful; see the notes after them.", "structure": {"cell": {"a": 4.997, "c": 8.251}, "sites": [["Nb", "4f", "1/3", "2/3", 0.0648], ["Mn", "6h", 0.8286, 0.6572, 0.25], ["Ir", "2a", 0, 0, 0]], "relaxed_in": "r²SCAN", "before_relaxation": {"source": "a calculated one, made by putting other elements into a structure from the Materials Project or the Crystallography Open Database and relaxing it with the learned potential PET-OMat", "space_group": "P6_3/mmc", "cell": {"a": 4.798, "c": 8.335}, "sites": [["Nb", "4f", "1/3", "2/3", 0.0722], ["Mn", "6h", 0.8228, 0.6456, 0.25], ["Ir", "2a", 0, 0, 0]]}}, "values": {"formation_energy_eV_per_atom": -0.293, "energy_above_hull_meV_per_atom": 5, "cohesive_energy_eV_per_atom": 5.24, "band_gap_eV": 0.0, "states_at_fermi_level_per_eV_per_atom": 0.64, "unenhanced_sommerfeld_coefficient_mJ_per_K2_per_mol_of_atoms": 1.51, "density_g_per_cm3": 10.1, "volume_Å3_per_atom": 14.87, "magnetic_order": "antiferromagnetic", "kind_of_order_is_decided_in_this_method": true, "net_moment_μB_per_formula_unit": 0.0, "formation_energy_with_spin_orbit_eV_per_atom": -0.298, "band_gap_with_spin_orbit_eV": 0.0, "states_at_fermi_level_with_spin_orbit_per_eV_per_atom": 0.65, "dimensions_of_bonding": 3, "is_polar": false, "nearest_neighbours_Å": {"Mn–Mn": 2.43, "Mn–Ir": 2.54, "Nb–Mn": 2.93}, "neighbours": {"Nb": "9 Mn (6 at 2.93 and 3 at 2.95 Å), 3 Ir at 2.93 Å and 4 Nb (1 at 3.06 and 3 at 3.08 Å)", "Mn": "4 Mn (2 at 2.43 and 2 at 2.57 Å), 2 Ir at 2.54 Å and 6 Nb (4 at 2.93 and 2 at 2.95 Å) [icosahedron]", "Ir": "6 Mn at 2.54 Å and 6 Nb at 2.93 Å [icosahedron]"}, "lowest_mixture_of_other_formulas": [{"formula": "Nb3Ir", "space_group": "Pm-3n", "share_of_atoms": 0.444, "formation_energy_eV_per_atom": -0.487, "structure_is_from": "the Materials Project"}, {"formula": "Mn", "share_of_atoms": 0.333}, {"formula": "Mn3Ir", "space_group": "Pm-3m", "share_of_atoms": 0.222, "formation_energy_eV_per_atom": -0.363, "structure_is_by_analogy": true}], "energy_above_that_mixture_meV_per_atom": 5}, "notes_on_the_results": {"notes": ["The relaxed crystal is itself among the listed phases, one from Alexandria.", "In its magnetic order, a distortion strains the crystal by up to 1.4% and shifts atoms by up to 0.09 Å, which is averaged out in the structure that is given."]}, "run_times": {"relaxation_and_ground_state": ["The learned potential PET-OMat, first guess at the structure, which DFT may not use (12 atoms): 10 s on 4 vCPUs (AMD EPYC).", "r²SCAN single point, 2 runs (12 atoms, spin-polarised): 13 s (75 k-points) and 20 s (320 k-points, light settings) on 4 vCPUs (AMD EPYC 9R45).", "r²SCAN relaxation, 3 runs (spin-polarised): from 16 s (12 atoms, 320 k-points, 9 steps) to 96 s (24 atoms, 250 k-points, 3 steps) on 16 vCPUs, summing to 2.4 min.", "r²SCAN relaxation, 3 runs: from 43 s (12 atoms, 320 k-points, 8 steps) to 3.0 min (24 atoms, 120 k-points, spin-polarised, 7 steps) on 4 vCPUs (Intel Xeon), summing to 5.0 min.", "r²SCAN relaxation (24 atoms, 120 k-points, spin-polarised, 8 steps): 8 s on one H100 GPU.", "r²SCAN single point, 10 runs (12 atoms): from 14 s to 4.0 min (both of those: 320 k-points, spin-polarised, light settings) on 4 vCPUs, summing to 8.1 min.", "r²SCAN single point, 9 runs (spin-polarised, light settings): from 13 s to 52 s (both of those: 24 atoms, 160 k-points) on 16 vCPUs, summing to 4.7 min.", "r²SCAN single point, 2 runs (24 atoms, spin-polarised): 4 s (160 k-points, light settings) and 4 s (250 k-points) on one H100 GPU.", "r²SCAN single point with band energies (24 atoms, 250 k-points, bands at 203 k-points, spin-polarised): 2.3 min on 16 vCPUs (Intel Xeon).", "r²SCAN single point with density of states (24 atoms, 54 k-points, 432-point k-mesh for the density of states, spin-polarised): 60 s on 16 vCPUs (Intel Xeon).", "r²SCAN+SOC single point with density of states (24 atoms, 54 k-points, 432-point k-mesh for the density of states): 26 min on 16 vCPUs (AMD EPYC).", "Together these used 11 vCPU-hours and 16 s of an H100."]}}